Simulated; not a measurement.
{"formula": "Cr3C2", "space_group": "Pnma", "property": "core-level shift in X-ray photoemission", "of": {"line": "C 1s", "reference": "graphite, in space group 194"}, "method": {"name": "r²SCAN without spin–orbit coupling, with a core electron lifted to the Fermi level on one atom in a supercell of 80 atoms, and the valence electrons relaxed (ΔSCF). Our own script subtracts the reference crystal's result", "program": "VASP 6.6.1", "known_error": "Our only tests on magnets were ten lines of Fe, Co, Ni, NiO, Co₃Sn₂S₂, CuBi₂O₄ and VN (to which r²SCAN gives moments), of which divalent Cu's lay 1.5 eV below the measured one, and the others from 0.7 below to 0.4 above, while in ionic oxides without moments most lines were about 1 eV too high."}, "notes": ["The sites of C are numbered as the structure lists them, and a value without a site is the mean over its atoms.", "A positive shift is a higher binding energy than the reference's. The initial-state part is from the level's depth in the ground state, and the screening part is positive where the hole is screened less well than in the reference. Satellites, vibrations and surfaces are left out.", "The level's depth is from the crystal's own cell, and the screening part from two runs of the supercell with the same settings, with the hole and without. There the hole's atom is a species of its own, and the others may have softer PAW files.", "The reference was calculated at its measured structure.", "The remaining notes are on the crystal's structure and ground state.", "r²SCAN can give a metal moments that are too large, or that the real one lacks, and can choose the wrong order."], "caution": "The crystal's structure or ground state is in some doubt; see the notes after the results.", "values": {"binding_energy_from_the_fermi_level_eV": 282.97, "binding_energy_shift_eV": -1.43, "initial_state_part_eV": -0.1, "screening_part_eV": -1.33, "binding_energy_from_the_fermi_level_by_site_eV": {"C1": 283.11, "C2": 282.83}, "binding_energy_shift_by_site_eV": {"C1": -1.29, "C2": -1.57}, "initial_state_part_by_site_eV": {"C1": 0.09, "C2": -0.28}, "screening_part_by_site_eV": {"C1": -1.38, "C2": -1.29}, "counted_from": "the Fermi level", "reference_counted_from": "the Fermi level"}, "structure": {"cell": {"a": 5.543, "b": 2.795, "c": 11.504}, "sites": [["Cr", "4c", 0.0233, 0.25, 0.0971], ["Cr", "4c", 0.181, 0.25, 0.7269], ["Cr", "4c", 0.3674, 0.25, 0.9303], ["C", "4c", 0.0982, 0.25, 0.294], ["C", "4c", 0.2338, 0.25, 0.5461]], "relaxed_in": "r²SCAN", "starting_structure": "a measured one from the Crystallography Open Database"}, "ground_state": {"method": "r²SCAN", "program": "our DFT code", "energy_above_hull_meV_per_atom": 0, "magnetic_order": "antiferromagnetic"}, "notes_on_the_results": {"notes": ["The spins were started in the crystal's antiferromagnetic order. The reference, graphite, is calculated with no moments allowed, so any shift includes what the moments themselves do.", "The remaining notes are on the crystal's structure and ground state.", "Learned potentials relaxed some other structures of this formula and put them higher, and DFT didn't calculate them, so one may still be lower."]}, "run_times": {"this_property": ["VASP, r²SCAN ground state with its core levels, 2 runs: 23 s (4 atoms, 7,290 k-points) and 31 min (20 atoms, 504 k-points, spin-polarised) on 16 vCPUs (AMD EPYC).", "VASP, r²SCAN ΔSCF core-level binding energy from a ground state and a core-hole run, 3 runs: from 6.3 min (96 atoms, 48 k-points) to 57 min (80 atoms, 32 k-points, spin-polarised) on 16 vCPUs (AMD EPYC), summing to 1.7 h.", "Together these used 35 vCPU-hours.", "Its runs, timed or not, include those on its reference."]}}